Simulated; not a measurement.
{"material": "LaSi₂ on BP(110)", "family": "semiconductors under one contact", "design": {"semiconductor": "BP", "face": "(110)", "contact": "LaSi2"}, "name": "LaSi₂ on BP(110)", "semiconductor": "BP", "semiconductor_face": "(110)", "contact": "LaSi2", "contact_structure": "ThSi₂ type", "contact_space_group": "I4_1/amd", "spin": "none, so any magnetic order is left out", "terminating_element": null, "segregated_element": null, "method": "Periodic cells of alternating semiconductor and contact, each with two interfaces and its own orientation of the contact, which takes the strain. The learned potential PET-MAD chose each cell's endings and arrangement. Our DFT code then relaxed all but the semiconductor's middle in r²SCAN (PAW, 480 eV). A barrier joins r²SCAN's Fermi level to the bulk's HSE06 band edges through the electrostatic potential in that middle, with spin–orbit coupling in the valence edge. It and the interface energy are means of the cell's two interfaces. The interface energy is against the bulk semiconductor and the strained contact, whose strain energy is the learned potential's, at the chemical potentials given, which are in the middle of any range that is left free, and against the pure element for any added atoms. That with no reservoir has each cell at the potentials that favour it least, of those that the two crystals allow. A relaxation has settled once its forces are under 0.12 eV/Å and the next step promises under 0.03 eV, or once they are under 0.35 eV/Å and two steps have gained under 0.03 eV.", "check_against_measurements": {"summary": "The calculated electron barriers were compared with 84 published values, for cleanly laid metals and a few silicides on 16 semiconductors, and their difference between two semiconductors under one contact was 0.42 eV off (root mean square), or 0.38 eV without two partly finished cases. Diamond, SiC, GaN and ZnO were then set aside, as their barriers had been 0.6 to 1.2 eV off in separate checks of changing the contact, and on the other eleven it was 0.30 eV off, against 0.58 eV for predicting none, with barriers that were 0.16 eV too low on average, and nearly 0.4 eV on ZnS, ZnTe and CdTe. The difference between two contacts on one III–V crystal was worse than predicting none, and so was that between two nitrides or other such compounds on Si or Ge. On Ge, counting a later comparison, six of the seven contacts that were calculated under 0.35 eV measure 0.49 to 0.60. The ordered alloys, InAs, GaSb, AlSb, AlP, BP, BAs, BeTe, CdSe, the polar faces of CdS, compound contacts on any of these but Si and Ge, hole barriers, interface energies and the effect of changing the face are unchecked.", "properties": {"electron barrier": {"bar": "missed, with an error in a change of 0.42 eV, against a bar of 0.40 and 1.50 for predicting no change, once two partly finished cases are counted", "least_change_taken_as_resolved": "0.45 eV"}}, "failed": {"a barrier's change between two contacts on one III–V crystal": "an error in a change of 0.22 eV, against a bar of 0.40 and 0.17 for predicting no change", "a barrier's change between two nitrides or other such compounds on Si or Ge": "an error in a change of 0.36 eV, against a bar of 0.40 and 0.26 for predicting no change"}}, "notes": ["with one cell, the barrier is that of the arrangement found, and another search could give a different one", "every interface is clean and at 0 K; the search lets the outer 3 to 4 Å of each crystal mix, which for a reactive metal can take up most or all of the contact, as that may be only 11 Å thick", "the search is short and can miss the lowest arrangement, and the barriers have no image lowering or band bending", "the k-mesh is shifted to leave out the zone's centre, so states at a band's very edge aren't sampled; a negative barrier means that the Fermi level lies in the band, and its size is rough", "VASP supplied the band edges' small steps from the k-mesh to the true extrema, and the spin–orbit shift"], "caution": "Some of these results are doubtful; see the notes after them.", "electron_barrier_eV": 1.46, "hole_barrier_eV": 0.49, "hse06_band_gap_eV": 1.95, "interface_energy_J_per_m2": 0.98, "interface_energy_with_no_reservoir_J_per_m2": 1.82, "values_are": "means over the cells", "cells_without_a_result": 0, "barrier_standard_error_eV": 0.42, "barrier_standard_error_is": "from the difference between a cell's two interfaces", "chemical_potentials_against_the_elements_eV": {"B": -0.48, "P": -0.48, "La": -1.06, "Si": -0.53}, "cells": [{"contact_face": "(001)", "contact_strains_percent": [3.5, -2.4], "area_angstrom2": 58.1, "formula": "B47La18P53Si30", "electron_barrier_eV": 1.46, "hole_barrier_eV": 0.49, "interface_energy_J_per_m2": 0.98, "rough_electron_barriers_at_the_semiconductors_upper_and_lower_faces_from_the_field_in_its_middle_eV": [1.88, 1.04], "k_mesh": [4, 4, 1], "largest_force_eV_per_angstrom": 0.065, "relaxation_settled": true, "thickest_mixed_layer_angstrom": 0.0, "contact_atoms": 48, "contact_atoms_over_3.6_angstrom_from_the_semiconductors": 39, "structure_from_the_learned_potential": {"lattice_angstrom": [[-6.409, 0.0, 0.0], [-3.205, -9.064, 0.0], [-1.575, 3.476, 40.82]], "species": ["Si", "Si", "Si", "Si", "Si", "Si", "La", "La", "La", "P", "P", "P", "P", "B", "B", "P", "B", "B", "B", "P", "P", "B", "P", "B", "P", "B", "P", "P", "B", "P", "B", "B", "P", "B", "P", "B", "P", "B", "P", "B", "P", "B", "P", "B", "P", "B", "P", "B", "P", "B", "P", "B", "P", "B", "P", "B", "P", "B", "P", "B", "P", "B", "P", "B", "P", "B", "P", "B", "P", "B", "P", "B", "P", "B", "P", "B", "P", "B", "P", "B", "P", "B", "P", "B", "P", "B", "P", "B", "P", "B", "P", "B", "P", "B", "P", "B", "P", "P", "B", "P", "B", "P", "B", "B", "P", "P", "P", "P", "P", "La", "La", "La", "Si", "Si", "Si", "Si", "Si", "Si", "La", "La", "La", "Si", "Si", "Si", "Si", "Si", "Si", "La", "La", "La", "Si", "Si", "Si", "Si", "Si", "Si", "La", "La", "La", "Si", "Si", "Si", "Si", "Si", "Si", "La", "La", "La"], "cartesian_positions_angstrom": [[-8.024, -5.445, -15.227], [-4.971, -8.341, -15.138], [-4.691, -2.447, -15.139], [-6.453, -0.783, -14.232], [-3.149, -4.0, -14.018], [-6.511, -6.901, -13.975], [-6.481, -3.85, -12.87], [-3.171, -7.019, -12.863], [-3.037, -1.023, -12.798], [-6.06, -1.101, -12.047], [-2.066, -3.206, -10.687], [-4.819, -7.91, -10.483], [-7.984, -7.858, -10.468], [-3.186, -9.026, -10.429], [-6.428, -8.938, -10.256], [-5.235, -3.886, -10.177], [-3.408, -4.38, -10.12], [-1.677, -2.291, -8.902], [-7.91, -6.691, -8.88], [-6.471, -1.168, -8.879], [-3.285, -1.185, -8.863], [-4.925, -2.348, -8.819], [-6.233, -5.559, -8.812], [-4.744, -6.809, -8.796], [-3.149, -5.686, -8.793], [-3.201, -9.063, -7.265], [-1.6, -3.398, -7.254], [-7.984, -7.894, -7.259], [-3.231, -0.025, -7.23], [-4.818, -7.959, -7.229], [-3.199, -4.528, -7.187], [-6.385, -4.516, -7.173], [-4.803, -3.382, -7.163], [-8.013, -6.804, -5.616], [-6.396, -1.118, -5.629], [-4.814, -6.813, -5.617], [-3.201, -1.129, -5.611], [-4.798, -2.251, -5.587], [-6.414, -5.673, -5.603], [-1.593, -2.261, -5.631], [-3.207, -5.675, -5.605], [-6.409, -4.532, -4.006], [-8.012, -7.931, -4.006], [-3.205, -4.532, -4.006], [-4.807, -7.931, -4.006], [-3.205, 0.0, -4.006], [-4.807, -3.399, -4.006], [0.0, 0.0, -4.006], [-1.602, -3.399, -4.006], [-4.807, -2.266, -2.403], [-6.409, -5.665, -2.403], [-1.602, -2.266, -2.403], [-3.205, -5.665, -2.403], [-4.807, -6.798, -2.403], [-3.205, -1.133, -2.403], [-8.012, -6.798, -2.403], [-6.409, -1.133, -2.403], [-3.205, 0.0, -0.801], [-4.807, -3.399, -0.801], [0.0, 0.0, -0.801], [-1.602, -3.399, -0.801], [-3.205, -4.532, -0.801], [-4.807, -7.931, -0.801], [-6.409, -4.532, -0.801], [-8.012, -7.931, -0.801], [-4.807, -6.798, 0.801], [-3.205, -1.133, 0.801], [-8.012, -6.798, 0.801], [-6.409, -1.133, 0.801], [-1.602, -2.266, 0.801], [-3.205, -5.665, 0.801], [-4.807, -2.266, 0.801], [-6.409, -5.665, 0.801], [-3.205, -4.532, 2.403], [-4.807, -7.931, 2.403], [-6.409, -4.532, 2.403], [-8.012, -7.931, 2.403], [0.0, 0.0, 2.403], [-1.602, -3.399, 2.403], [-3.205, 0.0, 2.403], [-4.807, -3.399, 2.403], [-1.602, -2.266, 4.006], [-3.205, -5.665, 4.006], [-4.807, -2.266, 4.006], [-6.409, -5.665, 4.006], [-8.012, -6.798, 4.006], [-6.409, -1.133, 4.006], [-4.807, -6.798, 4.006], [-3.205, -1.133, 4.006], [-0.017, 0.015, 5.612], [-1.603, -3.416, 5.551], [-3.176, -0.056, 5.707], [-4.804, -3.392, 5.62], [-6.424, -4.534, 5.561], [-8.009, -7.965, 5.634], [-3.213, -4.498, 5.564], [-4.833, -7.903, 5.667], [-6.352, -1.168, 7.132], [-8.172, -6.779, 7.18], [-6.566, -5.642, 7.175], [-1.443, -2.409, 7.181], [-3.242, -5.518, 7.187], [-4.757, -2.27, 7.253], [-4.824, -6.652, 7.257], [-3.087, -1.23, 7.406], [-7.174, -3.927, 8.536], [-8.639, -7.602, 8.923], [-5.129, -3.179, 8.97], [-4.388, -7.392, 9.013], [-0.621, -1.168, 9.908], [-3.184, -4.993, 10.406], [-6.565, -7.942, 10.85], [-6.307, -4.999, 11.859], [-3.109, -1.962, 11.858], [-3.23, -7.963, 11.995], [-1.48, -3.438, 12.959], [-4.875, -0.54, 13.005], [-4.797, -6.458, 13.101], [-1.573, -0.453, 14.191], [-4.733, -3.464, 14.118], [-8.001, -6.489, 14.186], [-4.786, -6.481, 15.432], [-4.779, -0.448, 15.366], [-1.554, -3.47, 15.329], [-6.387, -8.008, 16.471], [-6.355, -1.975, 16.445], [-3.162, -4.968, 16.455], [-6.389, -4.972, 17.622], [-3.168, -8.0, 17.622], [-3.16, -1.959, 17.608], [-6.37, -7.996, 18.809], [-6.37, -1.957, 18.787], [-3.173, -4.979, 18.797], [-7.98, -6.49, 19.878], [-1.566, -0.448, 19.875], [-4.776, -3.468, 19.87], [-4.779, -0.444, 21.046], [-1.567, -3.465, 21.046], [-4.774, -6.486, 21.066], [-7.977, -6.489, 22.22], [-1.556, -0.439, 22.218], [-4.805, -3.456, 22.212], [-3.166, -7.99, 23.322], [-3.179, -1.952, 23.253], [-6.374, -4.991, 23.328], [-3.164, -4.957, 24.457], [-6.381, -8.0, 24.483], [-6.389, -1.948, 24.499]]}, "structure_relaxed_in_r2scan": {"lattice_angstrom": [[-6.409, 0.0, 0.0], [-3.205, -9.064, 0.0], [-1.571, 3.487, 40.819]], "species": ["Si", "Si", "Si", "Si", "Si", "Si", "La", "La", "La", "P", "P", "P", "P", "B", "B", "P", "B", "B", "B", "P", "P", "B", "P", "B", "P", "B", "P", "P", "B", "P", "B", "B", "P", "B", "P", "B", "P", "B", "P", "B", "P", "B", "P", "B", "P", "B", "P", "B", "P", "B", "P", "B", "P", "B", "P", "B", "P", "B", "P", "B", "P", "B", "P", "B", "P", "B", "P", "B", "P", "B", "P", "B", "P", "B", "P", "B", "P", "B", "P", "B", "P", "B", "P", "B", "P", "B", "P", "B", "P", "B", "P", "B", "P", "B", "P", "B", "P", "P", "B", "P", "B", "P", "B", "B", "P", "P", "P", "P", "P", "La", "La", "La", "Si", "Si", "Si", "Si", "Si", "Si", "La", "La", "La", "Si", "Si", "Si", "Si", "Si", "Si", "La", "La", "La", "Si", "Si", "Si", "Si", "Si", "Si", "La", "La", "La", "Si", "Si", "Si", "Si", "Si", "Si", "La", "La", "La"], "cartesian_positions_angstrom": [[-8.019, -5.454, -15.227], [-4.936, -8.388, -15.143], [-4.728, -2.469, -15.142], [-6.418, -0.831, -14.253], [-3.161, -4.016, -14.032], [-6.488, -6.912, -14.016], [-6.524, -3.875, -12.857], [-3.163, -7.036, -12.871], [-3.06, -1.001, -12.769], [-6.076, -1.086, -12.062], [-2.069, -3.187, -10.705], [-4.834, -7.908, -10.485], [-7.997, -7.851, -10.471], [-3.197, -9.006, -10.423], [-6.449, -8.946, -10.246], [-5.241, -3.881, -10.176], [-3.419, -4.353, -10.106], [-1.672, -2.302, -8.898], [-7.915, -6.687, -8.877], [-6.467, -1.167, -8.89], [-3.278, -1.193, -8.861], [-4.914, -2.349, -8.81], [-6.238, -5.56, -8.81], [-4.752, -6.81, -8.804], [-3.155, -5.684, -8.779], [-3.199, -9.064, -7.27], [-1.602, -3.397, -7.25], [-7.981, -7.896, -7.262], [-3.229, -0.022, -7.23], [-4.813, -7.959, -7.233], [-3.204, -4.521, -7.178], [-6.39, -4.52, -7.174], [-4.812, -3.387, -7.159], [-8.014, -6.807, -5.617], [-6.4, -1.116, -5.63], [-4.81, -6.813, -5.617], [-3.204, -1.127, -5.611], [-4.802, -2.25, -5.587], [-6.413, -5.675, -5.602], [-1.598, -2.26, -5.631], [-3.205, -5.674, -5.603], [-6.409, -4.532, -4.006], [-8.012, -7.931, -4.006], [-3.205, -4.532, -4.006], [-4.807, -7.931, -4.006], [-3.205, 0.0, -4.006], [-4.807, -3.399, -4.006], [0.0, 0.0, -4.006], [-1.602, -3.399, -4.006], [-4.807, -2.266, -2.403], [-6.409, -5.665, -2.403], [-1.602, -2.266, -2.403], [-3.205, -5.665, -2.403], [-4.807, -6.798, -2.403], [-3.205, -1.133, -2.403], [-8.012, -6.798, -2.403], [-6.409, -1.133, -2.403], [-3.205, 0.0, -0.801], [-4.807, -3.399, -0.801], [0.0, 0.0, -0.801], [-1.602, -3.399, -0.801], [-3.205, -4.532, -0.801], [-4.807, -7.931, -0.801], [-6.409, -4.532, -0.801], [-8.012, -7.931, -0.801], [-4.807, -6.798, 0.801], [-3.205, -1.133, 0.801], [-8.012, -6.798, 0.801], [-6.409, -1.133, 0.801], [-1.602, -2.266, 0.801], [-3.205, -5.665, 0.801], [-4.807, -2.266, 0.801], [-6.409, -5.665, 0.801], [-3.205, -4.532, 2.403], [-4.807, -7.931, 2.403], [-6.409, -4.532, 2.403], [-8.012, -7.931, 2.403], [0.0, 0.0, 2.403], [-1.602, -3.399, 2.403], [-3.205, 0.0, 2.403], [-4.807, -3.399, 2.403], [-1.602, -2.266, 4.006], [-3.205, -5.665, 4.006], [-4.807, -2.266, 4.006], [-6.409, -5.665, 4.006], [-8.012, -6.798, 4.006], [-6.409, -1.133, 4.006], [-4.807, -6.798, 4.006], [-3.205, -1.133, 4.006], [-0.019, 0.017, 5.61], [-1.59, -3.412, 5.552], [-3.176, -0.052, 5.707], [-4.797, -3.394, 5.611], [-6.416, -4.538, 5.568], [-8.011, -7.964, 5.628], [-3.202, -4.496, 5.568], [-4.835, -7.901, 5.659], [-6.351, -1.161, 7.144], [-8.158, -6.786, 7.177], [-6.555, -5.65, 7.174], [-1.448, -2.41, 7.199], [-3.226, -5.507, 7.205], [-4.762, -2.273, 7.247], [-4.813, -6.655, 7.249], [-3.096, -1.234, 7.389], [-7.211, -3.919, 8.529], [-8.626, -7.63, 8.911], [-5.139, -3.225, 8.942], [-4.372, -7.443, 8.996], [-0.573, -1.224, 9.942], [-3.166, -4.974, 10.325], [-6.544, -7.937, 10.782], [-6.358, -4.995, 11.909], [-3.124, -1.956, 11.909], [-3.215, -7.953, 12.035], [-1.499, -3.441, 12.952], [-4.828, -0.489, 13.004], [-4.808, -6.448, 13.07], [-1.559, -0.446, 14.218], [-4.762, -3.469, 14.153], [-7.992, -6.481, 14.229], [-4.788, -6.482, 15.393], [-4.777, -0.45, 15.342], [-1.547, -3.461, 15.3], [-6.388, -8.004, 16.525], [-6.368, -1.97, 16.479], [-3.175, -4.967, 16.498], [-6.386, -4.978, 17.609], [-3.163, -7.999, 17.615], [-3.167, -1.956, 17.6], [-6.369, -7.998, 18.822], [-6.369, -1.959, 18.79], [-3.18, -4.979, 18.806], [-7.971, -6.485, 19.881], [-1.564, -0.446, 19.874], [-4.77, -3.464, 19.867], [-4.781, -0.445, 21.038], [-1.568, -3.469, 21.044], [-4.768, -6.48, 21.054], [-7.985, -6.486, 22.19], [-1.558, -0.442, 22.182], [-4.782, -3.461, 22.172], [-3.172, -7.982, 23.352], [-3.179, -1.952, 23.275], [-6.376, -4.999, 23.351], [-3.174, -4.951, 24.414], [-6.396, -8.015, 24.435], [-6.385, -1.955, 24.462]]}}], "notes_on_the_results": {"notes": ["in cell 1 the two interfaces together are rich in the semiconductor's anions, as the search could choose among a face's endings and add atoms; a real contact with fewer to draw on could have another barrier", "at hole barriers under 0.37 eV the Fermi level is inside r²SCAN's own valence band, whose holes may hold the barrier up", "the search could add or remove atoms at the chemical potentials given, as if from a reservoir, and the interface energy includes what that gained; had the two crystals been their only source, with pure elements left over, the same cells would give 1.82 J/m², or less if those elements reacted in turn"]}, "run_times": ["structure search with the learned potential PET-MAD (148 atoms): 1,258 s on 16 vCPUs (AMD EPYC).", "r²SCAN relaxation in our DFT code (148 atoms): 97 s on 16 vCPUs (AMD EPYC).", "r²SCAN single point in our DFT code (148 atoms): 308 s on 16 vCPUs (AMD EPYC)."]}